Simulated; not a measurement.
{"formula": "HfNbO4", "space_group": "P2_1/c", "property": "lattice thermal conductivity", "of": {"temperature_K": 300}, "method": {"name": "harmonic phonons by finite displacements in r²SCAN", "program": "Our DFT code for the forces and phonopy 4.13 for the interpolation, with our own scripts for the force constants and sums", "known_error": "In our tests of r²SCAN, 11 of 136 crystals with a measured structure had an imaginary mode, and in 7 crystals whose lowest mode was at 20i to 73i cm⁻¹, VASP's lay within 9 cm⁻¹ of it."}, "notes": ["The electrons are smeared by 0.15 eV, which weakens any anomaly that comes from the Fermi surface.", "The k-points can move a metal's low modes far: in our tests a denser mesh raised one by half in one metal, and made a large imaginary one real in another.", "The spectrum is that of this magnetic state, and weak moments that the real metal lacks could hide an instability.", "Wavevectors q are in the reciprocal axes of the conventional cell.", "The values leave out spin–orbit coupling.", "The remaining notes are on the crystal's structure and ground state.", "Without a U, r²SCAN can turn an insulating oxide or halide with moments into a metal.", "r²SCAN can give a metal moments that are too large, or that the real one lacks, and can choose the wrong order."], "caution": "Some of these results are doubtful; see the notes after them.", "structure": {"cell": {"a": 5.768, "b": 4.784, "c": 5.791, "beta": 112.54}, "sites": [["Hf", "2a", 0, 0, 0], ["Nb", "2d", 0.5, 0, 0.5], ["O", "4e", 0.1505, 0.1946, 0.346], ["O", "4e", 0.3512, 0.7058, 0.6484]], "relaxed_in": "r²SCAN", "starting_structure": "a calculated one from the Alexandria database"}, "values": {"conductivity_W_per_m_K": null}, "ground_state": {"method": "r²SCAN", "program": "our DFT code", "energy_above_hull_meV_per_atom": 88, "magnetic_order": "antiferromagnetic"}, "notes_on_the_results": {"notes": ["Those differ slightly, which adds to the error of any difference between the runs, and can by itself fail a check.", "No conductivity was calculated, since the Boltzmann equation needs every phonon to be real.", "There are imaginary modes at 1 of the 8 wavevectors that were calculated. The lowest calculated mode is 31i cm⁻¹ at q = (1/2, 1/2, 1/2). It has 45% of its kinetic energy on Hf, 36% on Nb and 19% on O. O moves furthest. So in r²SCAN the crystal would distort at 0 K, but that functional can invent such a mode in a magnetic metal. In our test it gave a stable ferromagnet (hcp Co) a mode of about 250i cm⁻¹ in two codes, where PBEsol has a real one at 266 cm⁻¹."]}, "run_times": {"this_property": ["Our DFT code, r²SCAN single point, 93 runs (spin-polarised): from 46 s (24 atoms, 240 k-points) to 7.9 min (48 atoms, 120 k-points) on 16 vCPUs, summing to 6.1 h.", "Our DFT code, r²SCAN single point, 12 runs (48 atoms, 240 k-points, spin-polarised): 62 min to 2.2 h each on 16 vCPUs (AMD EPYC), summing to 15 h.", "phonopy, phonon spectrum and thermal properties from given force constants (12 atoms): 2 s on 4 vCPUs (Intel Xeon).", "phonopy, phonon density of states from given force constants (12 atoms): 1 s on 4 vCPUs (Intel Xeon).", "Together these used 343 vCPU-hours."]}}